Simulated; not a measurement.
{"formula": "MgSe", "space_group": "Fm-3m", "property": "electronic permittivity and Born charges", "method": {"name": "HSE06 perturbation theory, with the ions held, on the structure from r²SCAN", "program": "dft", "known_error": "In our tests of HSE06 on 19 crystals without moments, the electronic permittivity was typically 2% from the measured one, and at worst 35% too low."}, "notes": ["The indices and the reflectance, at normal incidence, hold well below the gap and above the vibrations, and the polarisability is by Clausius and Mossotti's relation.", "The structure's stability wasn't tested in HSE06.", "The remaining notes are on the crystal's structure and ground state.", "A real form can lie above another if it is made at high pressure or temperature. DFT can also misrank two forms, as r²SCAN puts rutile above anatase, and hcp Co above bcc.", "The gap in r²SCAN is typically 20 to 30% too narrow, by our tests."], "values": {"electronic_permittivity": 5.89, "refractive_index": 2.43, "principal_refractive_indices": [2.426, 2.426, 2.426], "birefringence": 0.0, "reflectance_below_the_gap": 0.173, "electronic_polarisability_Å3_per_formula_unit": 6.06, "electronic_permittivity_tensor": [[5.89, 0, 0], [0, 5.89, 0], [0, 0, 5.89]], "born_charges_e": [{"site": "Mg", "mean": 2.46}, {"site": "Se", "mean": -2.46}]}, "measured": ["Measured: electronic permittivity 5.95 (rock-salt).", "Measured: electronic permittivity 5.9 (rock salt).", "Measured: refractive index 2.44 (rock salt, at 589 nm)."], "structure": {"cell": {"a": 5.473}, "sites": [["Mg", "4a", 0, 0, 0], ["Se", "4b", 0.5, 0.5, 0.5]], "relaxed_in": "r²SCAN", "starting_structure": "a measured one from the Crystallography Open Database"}, "ground_state": {"method": "r²SCAN", "program": "dft", "energy_above_hull_meV_per_atom": 11, "magnetic_order": "none"}, "notes_on_the_results": {"notes": ["The remaining notes are on the crystal's structure and ground state.", "The crystal lies 11 meV per atom above another structure of this formula, one from the Materials Project in space group P6_3mc."]}, "run_times": {"this_property": ["HSE06 single point (2 atoms, 4×4×4 k-mesh): 2 s on 16 vCPUs (AMD EPYC).", "HSE06 DFPT permittivity and Born charges with their ground state (2 atoms, 4×4×4 k-mesh, 6×6×6 k-mesh for the field's response in a reduced basis, 3×3×3 k-mesh for the exact exchange in that response): 15 s on 16 vCPUs (AMD EPYC).", "Together these used 4.5 vCPU-minutes."]}}